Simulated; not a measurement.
{"fragment": "SiH2CH3", "formula": "SiCH5", "covered_by": "(Cp)*, 6 in the cell, or 3.6 a nm²", "abbreviations": {"Cp": "cyclopentadienyl, C5H5"}, "face": "tetragonal MoSi₂(112)", "about": "Part of a network of reactions for the thermal atomic layer deposition of MoSi2 on itself. The slab was cut from the crystal at rev-vdW-DF2's lattice (a = 3.215, c = 7.867 Å), and is 8.3 Å thick, with its lowest 57% of atoms held and Si outermost. In rev-vdW-DF2 it had the lowest surface energy of 19 endings of 9 low-index faces that aren't polar, each in its smallest cell, at chemical potentials midway between those of the film's equilibria with its two neighbouring solids. In rev-vdW-DF2's tests of this slab with Cl, CO and an adatom, a finer k-mesh than the energies' moved an energy of adsorption by up to 0.02 eV (1.8%), a wider cell (where the site was the same) by 0.03 eV (2.3%), and more held layers by 0.09 eV (7.4%), where the percentages are of those energies' mean size. Its outer atoms shift off their symmetric places, in patterns that lie within 0.02 eV a cell of one another. The film is taken to be this form of the crystal, though it may grow in another, or be amorphous.", "method": "Plane-wave PAW DFT in our DFT code. rev-vdW-DF2 made the structures and vibrations, from starts that learned potentials proposed, and r²SCAN+rVV10, optB88-vdW and RPBE are single points on those structures. optB88-vdW is close kin to rev-vdW-DF2, so their agreement shows little. RPBE has no dispersion, so it binds large fragments too weakly, to the slab and to each other. A star marks what is adsorbed. Energies are electronic, with no zero-point energy unless they say so. PET-MAD ran with D3 dispersion. The slab is Mo32Si80, with its lowest 64 atoms held, in a cell of 1.65 nm² by 27.5 Å, with a dipole correction. Its k-mesh is 2×2 shifted for structures and 2×2 shifted for energies, which are extrapolated from a Gaussian smearing of 0.2 eV. Each energy had a search for lower electronic states. rev-vdW-DF2's also tested for a magnet, and the other methods have spin only where it found one. In a bond or a structure the slab's atoms are marked (s) and the layer's (l), and z is from the slab's highest atom under the layer alone. Atoms count as bonded within 1.22 times the sum of their covalent radii plus 0.1 Å, and hollows of different stacking aren't told apart. Wavenumbers are with the slab held still, so by the reduced mass the stretch of a bond to one of its atoms is too low, by up to about half where that atom is much the lighter. The layer is held still too, so the stretch of a heavy atom's bond to one of its light atoms can be several times too low. The layer's copies are spectators, and whatever the equation names is added to them. Every structure has that same count, which stay whole on the slab but are arranged anew, and its energy is taken against the layer alone, as its own search arranged it, which needn't be the lowest way. What is added can squeeze the spectators into the rest of a small cell, which can cost more than on a wide face at this coverage. Only a metal atom that is added, bare or in a complex, may bond to spectators, and not if one of its ligands is their like. Any other bond to one counts as another species, and so as another step. Whether such a layer would form, or last at a process's temperature, isn't tested here.", "the_layer_alone_in_rev-vdW-DF2": {"copies_by_their_bonds": {"C to 1 Si": 6}}, "known_errors": ["Against 9 binding energies of H, O and small molecules on Ru, Rh and Ir, derived from measurements, the mean absolute error was 0.33 eV (29% of the mean size) in rev-vdW-DF2, 0.49 (43%) in r²SCAN+rVV10, 0.33 (29%) in optB88-vdW and 0.29 (25%) in RPBE. In rev-vdW-DF2, all of them were too strong. RPBE's error is mostly that of NH₃ and two alkanes, which it binds too weakly or not at all. In rev-vdW-DF2, 7 differences between them of over 0.2 eV (0.61 on average) were 25% off, and 100% had the right sign. So rev-vdW-DF2 missed our pass mark (0.2 eV and 25%, with differences under 50% off and 85% right in sign). Trends between faces are barely tested. No measured case had a halogen, a precursor or a large ligand, or was on Mo or a compound.", "That check is of clean faces. Among spectators only two values were checked, water's binding among O on Ru and CO's barrier to burning among O on Rh (with 0.44 of a layer, against the measured 0.5), and the mean absolute error was 0.18 eV (20% of the mean size) in rev-vdW-DF2, 0.33 (37%) in r²SCAN+rVV10, 0.18 (21%) in optB88-vdW and 0.27 (30%) in RPBE. These are too few for a pass.", "A lower arrangement may exist. A fragment that is no step's reactant has seldom had such a start.", "Of 161 random states and tops on covered faces, a search twice as long from another seed found one lower by over 0.1 eV for 29 (18%), by 1.12 eV at most, and only a higher one for 25. It found one for 1 of the 2 that had none.", "In 14 random cases with no spin in the narrower cells, VASP's r²SCAN+rVV10 gave the saddles' heights over their two ends within 0.008 eV of this program's on average (1.0% of their mean size), and 0.04 eV at worst."], "search": "The learned potential PET-MAD relaxed 72 starts, and then 32 changes to the lowest. Some were set aside, as it bonded to a spectator (16 starts); two spectators came within bonding distance (3 starts); it broke up (3 starts). Another learned potential relaxed the lowest again. DFT relaxed 4 of the proposed structures.", "reaction": "CH4(g) + SiH4(g) → SiH2CH3* + 1.5 H2(g)", "its_energy_eV": {"covered": {"rev-vdW-DF2": 0.17, "r²SCAN+rVV10": -0.01, "optB88-vdW": 0.2, "RPBE": 1.24, "range": "1.25 eV, 309% of their mean size (0.21 eV without RPBE)", "signs": "too near zero to tell"}, "clean": {"rev-vdW-DF2": -0.62, "r²SCAN+rVV10": -0.67, "optB88-vdW": -0.66, "RPBE": -0.16}}, "rise_from_the_clean_face_eV": {"rev-vdW-DF2": 0.79, "r²SCAN+rVV10": 0.66, "optB88-vdW": 0.86, "RPBE": 1.4, "range": "0.74 eV, 80% of their mean size (0.20 eV without RPBE)", "signs": "agree"}, "in_rev-vdW-DF2": {"bonded": "Si to 1 Mo and 2 Si; H to 1 Si", "bonded_on_the_clean_face": "Si to 1 Si", "bonds_to_the_slab_Å": {"Si5–Mo(s)": [2.49], "Si5–Si(s)": [2.49, 2.92], "H7–Si(s)": [1.64]}, "own_bonds_Å": {"C1–H2": 1.1, "C1–H3": 1.09, "C1–H4": 1.1, "C1–Si5": 1.88, "Si5–H6": 1.49, "Si5–H7": 1.82}, "bader_charge_e": -0.33, "bader_charges_e": {"C1": -0.73, "H2": 0.02, "H3": 0.04, "H4": 0.02, "Si5": 1.63, "H6": -0.64, "H7": -0.67}, "work_function_eV": {"the_layer_alone": 4.54, "with_it": 4.43}, "wavenumbers_cm-1": "104 136 170 211 243 289 450 660 685 692 744 852 922 1226 1388 1398 1498 2221 2940 3009 3085", "to_the_nearest_spectators_Å": ["H3–H(l) 1.91", "H6–H(l) 1.91", "H2–H(l) 2.23"], "structure_Å": "C1 0.00 0.00 2.64; H2 -0.94 -0.57 2.62; H3 0.82 -0.72 2.62; H4 0.03 0.57 3.58; Si5 -0.01 1.14 1.15; H6 -0.61 2.43 1.59; H7 1.62 1.91 1.44; Mo(s) 0.12 0.48 -1.24; Si(s) -2.29 1.34 -0.65; Si(s) 1.97 1.89 -0.17; H(l) 2.48 -1.09 1.75; H(l) -1.77 3.89 2.01; H(l) -2.43 0.46 3.92"}, "notes": ["Some of the clean face's values are from a cell of another width."], "run_times": ["a search for a fragment's layers with the learned potential PET-MAD (212 atoms): 7,600 s on 16 vCPUs (AMD EPYC).", "anneals by molecular dynamics, and relaxations with a learned potential, and not DFT (172 atoms): 122 s on one shared H100.", "relaxations with a learned potential, and not DFT, 2 runs (172 to 179 atoms): 2 to 3 s each on one shared H100.", "rev-vdW-DF2 relaxation of a slab in our DFT code, 9 runs (172 to 179 atoms): 415 to 1,065 s each on 16 vCPUs (AMD EPYC, Intel Xeon).", "rev-vdW-DF2 single point on a slab in our DFT code, with a search for lower electronic states, 3 runs (172 to 179 atoms): 104 to 389 s each on 16 vCPUs (AMD EPYC, Intel Xeon).", "a search for a fragment's poses with the learned potential PET-MAD (119 atoms): 214 s on 16 vCPUs (AMD EPYC).", "a search for a fragment's poses among spectators with the learned potential PET-MAD (179 atoms): 925 s on 16 vCPUs (AMD EPYC).", "r²SCAN+rVV10 single point on a slab in our DFT code, with a search for lower electronic states, 2 runs (172 to 179 atoms): 201 to 505 s each on 16 vCPUs (AMD EPYC, Intel Xeon).", "optB88-vdW single point on a slab in our DFT code, with a search for lower electronic states, 2 runs (172 to 179 atoms): 64 to 65 s each on 16 vCPUs (AMD EPYC, Intel Xeon).", "RPBE single point on a slab in our DFT code, with a search for lower electronic states, 2 runs (172 to 179 atoms): 59 to 61 s each on 16 vCPUs (AMD EPYC, Intel Xeon).", "rev-vdW-DF2 force constants of an adsorbate by finite differences in our DFT code, 2 runs (179 atoms): 333 to 824 s each on 16 vCPUs (AMD EPYC, Intel Xeon)."]}